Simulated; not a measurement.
{"formula": "ScAsO4", "space_group": "I4_1/amd", "property": "elastic stiffness", "method": {"name": "r²SCAN, from the stresses under strains of about 1% with the atoms relaxed, at 0 K", "program": "dft", "known_error": "In our tests of r²SCAN on semiconductors and insulators without moments, the bulk modulus was typically 6% from the measured one (167 crystals), and the shear modulus 4%, mostly too high (57)."}, "notes": ["The constants are the independent ones, in Voigt's notation, with x along a and y in the plane of a and b.", "The first three moduli are a polycrystal's, as Hill's means of Reuss's and Voigt's bounds, and they give the sound speeds and the Debye temperature. The hydrostatic bulk modulus is a single crystal's, in the limit of zero pressure. The minimum conductivity is Cahill's estimate of what vibrations alone would carry in the same solid fully disordered, at high temperature, and isn't the crystal's.", "An elastically stable crystal can still have unstable vibrations.", "The remaining notes are on the crystal's structure and ground state.", "The gap in r²SCAN is typically 20 to 30% too narrow, by our tests."], "values": {"bulk_modulus_GPa": 162, "shear_modulus_GPa": 76.9, "young_modulus_GPa": 199, "poisson_ratio": 0.3, "elastically_stable": true, "elastic_constants_GPa": {"C11": 271, "C12": 60.4, "C13": 117, "C33": 367, "C44": 86.8, "C66": 36.4}, "density_g_per_cm3": 4.41, "hydrostatic_bulk_modulus_GPa": 158, "bulk_modulus_bounds_GPa": [158, 166], "shear_modulus_bounds_GPa": [70.8, 83.0], "universal_anisotropy_index": 0.91, "bulk_over_shear_modulus": 2.11, "young_moduli_along_x_y_z_GPa": [232, 232, 284], "linear_compressibilities_along_x_y_z_per_TPa": [2.65, 2.65, 1.04], "longitudinal_sound_speed_km_per_s": 7.75, "transverse_sound_speed_km_per_s": 4.17, "mean_sound_speed_km_per_s": 4.66, "debye_temperature_K": 614, "minimum_lattice_thermal_conductivity_W_per_m_K": 1.8}, "structure": {"origin_choice": 2, "cell": {"a": 6.726, "c": 6.119}, "sites": [["Sc", "4a", 0, 0.75, 0.125], ["As", "4b", 0, 0.25, 0.375], ["O", "16h", 0, 0.0632, 0.1917]], "relaxed_in": "r²SCAN", "starting_structure": "a calculated one from the Materials Project"}, "ground_state": {"method": "r²SCAN", "program": "dft", "energy_above_hull_meV_per_atom": 0, "magnetic_order": "none"}, "run_times": {"this_property": ["r²SCAN relaxation in a fixed cell for the elastic constants, 2 runs (12 atoms, 5×5×5 k-mesh): 22 s (6 steps) and 23 s (7 steps) on 16 vCPUs.", "r²SCAN relaxation in a fixed cell for the elastic constants, 2 runs (12 atoms, 5×5×5 k-mesh, 4 steps): 30 to 31 s each on 4 vCPUs (Intel Xeon).", "Together these used 16 vCPU-minutes."]}}